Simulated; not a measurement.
{"formula": "Be3Al2Si6O18", "space_group": "P6/mcc", "property": "a first look at the mean thermal expansion and, from orthorhombic up, each axis's", "method": {"name": "quasi-harmonic phonons in a learned potential, starting from the crystal as relaxed in r²SCAN", "program": "the learned potential PET-OMat", "settings": {"potential": "PET-OMat"}, "run_in": "PET-OMat", "by_quantity": ["bulk modulus: PET-OMat, Reuss's bound at 300 K, on a structure that the potential relaxed and DFT didn't", "Grüneisen parameter: PET-OMat, quasi-harmonic to first order, on a structure that the potential relaxed and DFT didn't, at 300 K", "heat capacity: PET-OMat, quasi-harmonic to first order, at constant pressure, on a structure that the potential relaxed and DFT didn't, at 300 K", "linear thermal expansion: PET-OMat, quasi-harmonic to first order, on a structure that the potential relaxed and DFT didn't, at 300 K; a mean over directions", "mean linear thermal expansion: PET-OMat, quasi-harmonic to first order, on a structure that the potential relaxed and DFT didn't; a mean over directions"], "in_general": "The potential, not DFT, relaxes the crystal, whose phonons are calculated with it pulled and pushed. Grüneisen's relation gives the expansion, at the volume of 0 K. A potential's phonons can change erratically with strain. Which axis expands most is often wrong. The potential gives the forces and stresses. Our own scripts relax the crystal and take its compliance and force constants by finite differences, phonopy interpolates those, and the scripts sum over the modes.", "caveats": ["This first-order formula was chosen here over the full quasi-harmonic one because it matched measured expansions better, and this crystal may have been among those compared."]}, "caution": "Some of these results are doubtful; see the notes after them.", "values": {"mean_linear_thermal_expansion_at_300_K_by_a_learned_potential_in_10⁻⁶/K": 0.6, "mean_linear_thermal_expansion_from_300_to_1000_K_by_a_learned_potential_in_10⁻⁶/K": 2.3, "mean_Grüneisen_parameter_at_300_K_by_a_learned_potential": 0.14, "thermal_pressure_coefficient_at_300_K_by_a_learned_potential_in_MPa/K": 0.28, "Reuss_bulk_modulus_at_300_K_by_a_learned_potential_in_GPa": "166.2 (and 170.7 at 0 K without vibrations)", "heat_capacity_at_constant_pressure_at_300_K_by_a_learned_potential_in_J/(K·mol_of_atoms)": 15.2, "thermal_expansion_along_a_at_300_K_by_a_learned_potential_in_10⁻⁶/K": 1.9, "thermal_expansion_along_b_at_300_K_by_a_learned_potential_in_10⁻⁶/K": 1.9, "thermal_expansion_along_c_at_300_K_by_a_learned_potential_in_10⁻⁶/K": -2.0}, "structure": {"cell": {"a": 9.215, "c": 9.212}, "sites": [["Be", "6f", 0.5, 0, 0.25], ["Al", "4c", "1/3", "2/3", 0.25], ["Si", "12l", 0.1157, 0.3881, 0], ["O", "12l", 0.0738, 0.7633, 0], ["O", "24m", 0.1453, 0.4991, 0.1454]], "relaxed_in": "r²SCAN", "starting_structure": "a measured one from the Crystallography Open Database"}, "notes_on_the_results": {"notes": ["Thermal expansion, quasi-harmonic to first order, in the learned potential PET-OMat, which learned PBE. The potential itself relaxed the crystal, to 12.00 Å³ per atom, and every value here is for that structure, which DFT didn't relax. The phonons are on a dense mesh, with the crystal pulled and pushed a little. The axes are those of its cell in P6/mcc, with a = 9.30 and c = 9.29 Å. The values along them are very unsure: the length of our pulls alone can part two equivalent directions by 10 × 10⁻⁶/K, as it did when hcp Zr was treated as orthorhombic. It leaves out electrons, spins, defects, melting and other changes of phase, and any anharmonicity beyond the modes' shift with strain.", "At 300 K the mean linear coefficient is 0.6 × 10⁻⁶/K: 1.9 across c and −2.0 along c. The mean coefficient is −1.0 at 100 K, −0.4 at 200 K, 1.4 at 400 K, 1.9 at 500 K, 2.6 at 700 K, 3.0 at 1000 K and 3.2 at 1300 K, and averages 2.3 from 300 to 1000 K. The modes and the stiffness are kept as at 0 K, so a real crystal's coefficient usually rises further when hot.", "At 300 K the coefficient is the mean Grüneisen parameter, 0.14, times the heat capacity, 2.09 J/(K cm³), over three times the bulk modulus, 166.0 GPa by Reuss's bound, all at the volume that zero-point motion gives at 0 K. The first two multiply to the thermal pressure coefficient, by which the pressure rises at fixed volume: 0.28 MPa/K.", "The lowest third of the modes, at 228 cm⁻¹ on average and with 73% of their kinetic energy on O, have a Grüneisen parameter of −0.74, and add −1.5 × 10⁻⁶/K to the mean coefficient. For the middle third (476 cm⁻¹, 61% on O) those are 0.84 and 1.3, and for the highest (905 cm⁻¹, 52% on O) 1.32 and 0.8.", "Modes with a negative Grüneisen parameter, which stiffen as the crystal swells, take 1.8 × 10⁻⁶/K from the mean coefficient, which is 76% of what the rest adds. They lie at 169 cm⁻¹ on average, with 80% of their kinetic energy on O.", "If the cell were held, the thermal pressure would grow by 0.52 across c and −0.12 along c, in MPa/K. The compliances that turn that into strain, at the volume of 0 K, are S₁₁ + S₁₂ = 3.27, S₁₃ = −1.37 and S₃₃ = 4.98 per TPa.", "Zero-point motion changes the static crystal's volume by +0.77%, and warming to 300 K by a further −0.03%. That takes the bulk modulus from the static crystal's 170.7 GPa to 166.2. The heat capacity at 300 K is 15.2 J/(K·mol of atoms) at constant volume, and 15.2 at constant pressure."], "on_the_method": {"caveats": ["The phonons are on a dense mesh, with the crystal pulled and pushed a little. The axes are those of its cell in P6/mcc, with a = 9.30 and c = 9.29 Å. The values along them are very unsure: the length of our pulls alone can part two equivalent directions by 10 × 10⁻⁶/K, as it did when hcp Zr was treated as orthorhombic. It leaves out electrons, spins, defects, melting and other changes of phase, and any anharmonicity beyond the modes' shift with strain."]}}, "run_times": {"this_calculation": ["The learned potential PET-OMat, relaxation (58 atoms): 20 s on 4 vCPUs (AMD EPYC).", "The learned potential PET-OMat, relaxation, and quasi-harmonic phonons in supercells (58-atom unit cell): 6.8 min on 16 vCPUs (Intel Xeon).", "Together these used 1.8 vCPU-hours."]}}